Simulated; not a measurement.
{"formula": "Zn2In3Ga4", "space_group": "P-1", "property": "optical response and colour of a metal", "method": {"name": "r²SCAN", "program": "dft", "known_error": "In our tests on 21 metals, its reflectance near 633 nm missed the measured one by 4 percentage points in the median, but by 19 to 28 in copper, TiN and AuAl₂, and in an earlier test by 38 in VN."}, "notes": ["The spectrum is that of independent particles, without local fields or spin–orbit coupling. The free electrons' damping isn't calculated, but taken as 0.1 eV. The transitions between bands are smeared by 0.1 eV, and their lifetimes, which would smooth peaks and dips, are left out.", "A reflectance is a flat surface's at normal incidence, and the colour is that of its mirror reflection in daylight. They and ε are means over polarisations. The film is free-standing and has that mean ε, and the sunlight is AM1.5G. The sphere is far smaller than the wavelength, and a value for a range is a mean over photon energy.", "The lowest plasmon is taken as the first energy at which ε₁ rises through zero with an ε₂ under 2, or under 5 if that zero is sharp. The strongest peak of energy loss can lie far higher. Over 8 eV ε₁ often grazes zero, so the plasmon can be many eV wide, and another zero could have counted. Its energy hasn't been tested against measurement.", "The remaining notes are on the crystal's structure and ground state.", "The crystal's structure is within 0.1 Å of space group C2/m."], "caution": "The crystal's structure or ground state is in some doubt; see the notes after the results.", "values": {"unscreened_plasma_energy_of_free_electrons_eV": 7.5, "least_unscreened_plasma_energy_over_polarisations_eV": 6.22, "polarisation_of_plasmon_and_onset": "in the direction in which the crystal conducts best", "lowest_plasmon_eV": 12.09, "interband_onset_eV": null, "reflectance_percent": {"450 nm": 83, "550 nm": 81, "633 nm": 78, "650 nm": 78}, "permittivity_at_633_nm": {"ε1": -27, "ε2": 38}, "interband_ε2": {"0.5 eV": 118, "0.75 eV": 57, "1 eV": 42, "1.25 eV": 41, "1.5 eV": 43, "2 eV": 36, "3 eV": 9.6, "5 eV": 1.9}, "plasmonic_quality_−ε1/ε2_at_633_nm": 0.72, "colour_CIELAB": {"L*": 92, "a*": -1, "b*": -2, "C*": 2}, "sunlight_absorbed_by_an_opaque_piece_percent": 20, "daylight_through_a_10_nm_film_percent": 10, "width_of_hyperbolic_range_eV": 0.0, "absorption_of_a_small_sphere_in_water_um2_per_um3": {"400 to 700 nm": 5.6, "700 to 1350 nm": 2.3}, "mean_interband_ε2_from_800_to_2500_nm": 53}, "structure": {"cell": {"a": 4.228, "b": 6.364, "c": 8.068, "alpha": 108.36, "beta": 90.18, "gamma": 109.38}, "sites": [["Zn", "2i", 0.3422, 0.6857, 0.2372], ["In", "1a", 0, 0, 0], ["In", "2i", 0.3614, 0.7222, 0.6012], ["Ga", "2i", 0.038, 0.0753, 0.6685], ["Ga", "2i", 0.2798, 0.5581, 0.8954]], "relaxed_in": "r²SCAN", "starting_structure": "a calculated one from the Alexandria database"}, "ground_state": {"method": "r²SCAN", "program": "dft", "energy_above_hull_meV_per_atom": 85, "magnetic_order": "none"}, "notes_on_the_results": {"notes": ["The free electrons' plasma energy is 7.50 eV (8.7 at 3° from c, 7.3 along a and 6.2 nearly perpendicular to the ac plane). The plasmon is given for light polarised in the direction in which the crystal conducts best. With the transitions between bands, the lowest plasmon lies at 12.09 eV, where that polarisation's ε₁ rises through zero and ε₂, with the free electrons' part, is 0.23.", "For light polarised in the direction in which the crystal conducts best, the ε₂ of the transitions between bands is already over 1 at 0.3 eV, the lowest energy that is looked at, so no onset is given. A clear window, in which it stays under 1 just above the plasmon, is looked for only where the plasmon lies under 5 eV.", "At 633 nm, depending on the polarisation, the reflectance runs from 74 to 84%, a contrast of 10 points.", "The absorption of a small sphere of it in water has no strong, clear peak between 0.5 and 5 eV, but rises to 82 μm² per μm³ by 5 eV. The sphere's plasmon needs ε₁ near −3.5 and a small ε₂.", "The remaining notes are on the crystal's structure and ground state.", "The crystal's relaxation moved far from the starting structure."]}, "run_times": {"this_property": ["r²SCAN single point with independent-particle optics (9 atoms, 350 k-points, 116 bands, k·p interpolation between the k-points): 82 s on 16 vCPUs (Intel Xeon)."]}}